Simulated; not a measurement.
{"material": "amorphous SiO₂/largely crystalline HfO₂ with an oxide layer of 75% Dy and 25% Ca", "family": "dipole layers between amorphous silica and largely crystalline hafnia", "design": {"dopant": "Ca", "codopant": "Dy", "share": 75}, "added_cations_1e14_per_cm2": {"Ca": 1.81, "Dy": 5.44}, "method": "Learned potentials made this structure. NEP89 quenched the two films, and PET-MAD relaxed them, and then, with every mass set to 25 u, melted the middle of the stack at 5000 K, held it at 3200 K for 4.5 ps, cooled it to 1400 K in 9 ps and then to 100 K, and relaxed it. r²SCAN in our DFT code at 500 eV (PAW, Γ point, dipole correction) then relaxed it for up to 12 steps, towards 0.12 eV/Å. Atoms tagged 0 stayed where the potentials put them, and those tagged 2 moved as one body. The undoped stacks' and crystalline oxides' values were calculated beforehand in our DFT code, with the same PAW files. A threshold shift is the vacuum step of a blank, which is the same stack with a layer of HfO₂, less this stack's. The learned potential is poor for open 4f shells, so it melted Y in place of Dy, and only the DFT relaxation tells the two apart. There Dy is trivalent, with its 4f electrons held in the core, so their levels are left out of the gap.", "check_against_measurements": "This method missed its check: for six elements, differences between mean shifts were 0.32 V off, where 0.25 was allowed and predicting no change gives 0.44. That supports a large change's direction, and not its size. The other quantities are unchecked. No measured shift was compared for Ca. Measured with Dy alone, in other stacks: about −0.25 V from a 1 nm cap, of which an unknown share reached the interface (Van Elshocht et al., Journal of Vacuum Science and Technology B 27, 209, 2009).", "limits": "There is no silicon channel, gate metal or fixed charge, and the layer was put at the interface by hand. The potentials have no explicit long-range electrostatics. PET-MAD's energies favour large dipoles more than r²SCAN's do, so it probably exaggerates differences between layers. The slab's free faces can set its gap. The melt's height is fixed by an assumed volume for each oxide, which the added thickness mostly repeats.", "note": "This is one small glass. Its step scatters from glass to glass by 0.6 to 1.2 V, depending on the layer, so only the mean of many is a prediction. A state's shares are as our DFT code divides it among the atoms, and another division would give other shares.", "caution": "Some of these results are doubtful; see the notes after them.", "zero_of_the_shifts": "The blank only adds HfO₂ to HfO₂, which should shift nothing, yet its vacuum step lies 0.26 ± 0.05 V from that of the stack with no layer, for an unknown cause. So the zero of these shifts is unsure by about that much, and those from the blank were mostly more negative than the measured ones.", "threshold_shift_of_all_cells_V": {"mean": -0.595, "standard_error": 0.078, "cells": 128, "mean_from_the_stack_with_no_layer": -0.33}, "r2SCAN": {"vacuum_step_hafnia_less_silica_eV": -0.277, "slab_gap_eV": 3.896, "highest_filled_state_shares": {"O": 0.94, "Si": 0.0, "Hf": 0.04, "Dy": 0.02, "Ca": 0.0}, "lowest_empty_state_shares": {"O": 0.68, "Si": 0.19, "Hf": 0.01, "Dy": 0.04, "Ca": 0.08}, "threshold_shift_V": -1.119, "largest_force_left_eV_per_angstrom": 0.118, "dopants": {"Ca": {"effective_coordination_number": 3.24, "oxygen_bond_angstrom": 2.266, "share_of_its_oxygens_on_Si": 0.86, "share_of_its_oxygens_on_Hf": 0.14}, "Dy": {"effective_coordination_number": 5.1, "oxygen_bond_angstrom": 2.236, "share_of_its_oxygens_on_Si": 0.61, "share_of_its_oxygens_on_Hf": 0.54}}, "Si_O_Si_bridges": 38, "oxygens_on_one_Si": 20, "O_O_bonds": 0}, "structure_from_the_learned_potentials": {"cell_angstrom": [10.5, 10.5, 29.0], "elements": "O O Si O Si O O O O O Si Si O O O O O O O Si O O Si O O O O O Si O O O O Si O Si O Si O O Si O O O Si O O O Si O Si Si Si Si Si O O O O O O O O O Si Si Si Si O Si O Si O O O Hf O O O O O O O Hf Hf O O O O O Hf Hf O O O O O O Hf Hf O O Hf O Hf O O Hf Hf O Hf Hf O O Hf O Hf O O Hf O O O O O O Hf O Hf O O Hf O O O Hf O Hf Hf O O Hf Hf O O Dy O O O Dy O O Ca O Dy O O Ca O O Dy Dy Dy", "tags": "1110110010000111110001001100101010111010100110110100000000110000011111112122121211122221112122111121111112211221122212222121222211221112112221121111111111111111111", "positions_angstrom": [[3.45, 3.034, 11.745], [10.26, 1.156, 8.6], [1.195, 0.698, 9.214], [2.556, 7.418, 8.672], [5.728, 7.403, 15.565], [7.88, 9.906, 14.872], [2.048, 0.667, 7.845], [3.734, 3.728, 5.911], [1.315, 9.649, 9.744], [0.396, 8.59, 7.627], [4.088, 7.032, 8.322], [5.14, 9.681, 6.793], [4.251, 5.845, 7.234], [4.905, 8.672, 15.141], [5.378, 7.638, 12.06], [0.758, 2.995, 19.441], [0.6, 7.214, 10.144], [3.013, 6.899, 11.376], [7.866, 5.01, 7.522], [4.957, 4.532, 6.596], [5.914, 10.472, 7.994], [8.175, 10.471, 9.377], [1.022, 4.642, 8.485], [4.654, 8.32, 7.532], [5.921, 2.61, 12.171], [6.207, 9.09, 10.142], [7.579, 8.41, 7.823], [7.849, 2.363, 8.262], [0.364, 1.978, 15.211], [9.134, 9.117, 5.751], [8.955, 0.563, 12.766], [1.551, 3.405, 7.573], [7.499, 4.316, 9.868], [1.189, 8.236, 8.975], [5.46, 10.289, 12.428], [1.649, 6.182, 10.896], [9.822, 8.622, 13.832], [7.139, 3.821, 8.342], [7.685, 8.786, 12.348], [9.204, 5.132, 5.379], [4.725, 3.673, 12.555], [6.347, 9.361, 5.717], [3.873, 10.435, 6.12], [1.997, 5.029, 9.728], [7.542, 5.401, 14.88], [7.524, 7.031, 5.636], [5.017, 5.104, 11.821], [1.704, 1.619, 10.4], [2.306, 0.413, 6.261], [4.735, 6.159, 15.971], [7.704, 5.474, 5.974], [7.001, 9.549, 8.817], [0.225, 5.644, 5.767], [2.143, 3.384, 6.031], [7.676, 8.526, 6.198], [5.615, 3.677, 7.813], [6.231, 4.824, 5.567], [2.024, 1.841, 5.528], [4.894, 6.593, 9.632], [8.906, 2.243, 10.561], [0.423, 7.21, 5.311], [0.58, 5.734, 7.361], [1.295, 9.807, 5.596], [1.266, 4.502, 5.202], [0.193, 8.676, 6.036], [4.597, 6.524, 11.247], [8.984, 3.911, 10.427], [8.798, 1.415, 9.169], [10.16, 4.218, 9.336], [8.582, 9.65, 13.399], [9.363, 2.515, 14.776], [6.183, 9.007, 11.805], [9.234, 6.883, 21.963], [4.545, 1.763, 16.469], [7.485, 9.636, 23.736], [5.737, 8.347, 23.357], [4.103, 8.295, 19.48], [2.239, 4.363, 21.773], [7.397, 8.124, 19.689], [3.989, 1.953, 23.795], [9.235, 7.985, 17.992], [4.077, 0.234, 20.121], [7.362, 2.246, 16.476], [9.241, 3.105, 23.361], [0.486, 0.519, 22.262], [5.743, 4.355, 21.776], [0.49, 1.953, 23.79], [1.984, 5.512, 18.006], [0.377, 0.283, 20.015], [9.409, 5.324, 17.963], [9.235, 8.348, 23.355], [9.244, 9.288, 19.67], [3.982, 9.638, 23.731], [7.486, 7.196, 23.783], [8.978, 2.699, 18.423], [0.389, 0.544, 16.006], [3.849, 5.593, 20.175], [2.116, 8.264, 17.92], [7.486, 5.764, 22.257], [7.426, 1.261, 18.229], [7.628, 5.144, 20.007], [3.8, 2.904, 20.119], [5.736, 9.358, 19.723], [0.403, 7.307, 16.066], [2.313, 9.465, 19.546], [3.984, 7.198, 23.783], [3.986, 4.393, 23.728], [2.379, 4.253, 19.598], [0.421, 1.409, 18.202], [0.482, 9.639, 23.727], [3.985, 5.766, 22.257], [8.86, 3.595, 16.466], [4.052, 3.901, 17.995], [7.491, 1.951, 23.798], [3.987, 0.519, 22.269], [0.488, 4.394, 23.724], [7.599, 6.588, 18.219], [5.74, 9.606, 21.778], [2.237, 6.886, 21.959], [5.741, 3.102, 23.363], [2.239, 1.634, 21.975], [7.57, 0.243, 20.12], [5.736, 6.88, 21.966], [5.762, 5.918, 18.551], [2.234, 9.609, 21.773], [9.239, 4.358, 21.773], [2.24, 3.105, 23.359], [5.74, 1.63, 21.982], [4.218, 1.679, 18.429], [2.314, 0.702, 18.281], [9.237, 1.634, 21.977], [7.488, 0.517, 22.27], [6.163, 2.548, 19.03], [9.167, 5.321, 14.871], [6.998, 4.034, 14.263], [2.236, 8.35, 23.352], [5.79, 0.049, 18.074], [5.459, 4.316, 19.685], [0.486, 5.768, 22.251], [7.491, 4.392, 23.731], [9.231, 9.609, 21.776], [9.506, 4.242, 19.697], [0.578, 6.938, 18.126], [0.487, 7.198, 23.779], [0.5, 5.536, 20.12], [1.361, 3.104, 12.031], [0.514, 8.26, 19.809], [9.289, 4.181, 11.961], [9.215, 0.086, 18.003], [8.037, 2.513, 12.92], [4.275, 3.787, 14.074], [6.848, 6.781, 14.478], [5.619, 0.15, 15.105], [1.091, 5.49, 12.243], [0.135, 6.643, 14.072], [0.422, 2.927, 16.611], [7.295, 5.062, 16.516], [4.461, 1.183, 11.057], [6.693, 7.763, 16.87], [1.313, 2.246, 13.968], [5.167, 3.818, 15.966], [9.611, 9.214, 16.091], [3.815, 6.695, 17.898]]}, "structure_after_r2SCAN": {"cell_angstrom": [10.5, 10.5, 29.0], "elements": "O O Si O Si O O O O O Si Si O O O O O O O Si O O Si O O O O O Si O O O O Si O Si O Si O O Si O O O Si O O O Si O Si Si Si Si Si O O O O O O O O O Si Si Si Si O Si O Si O O O Hf O O O O O O O Hf Hf O O O O O Hf Hf O O O O O O Hf Hf O O Hf O Hf O O Hf Hf O Hf Hf O O Hf O Hf O O Hf O O O O O O Hf O Hf O O Hf O O O Hf O Hf Hf O O Hf Hf O O Dy O O O Dy O O Ca O Dy O O Ca O O Dy Dy Dy", "tags": "1110110010000111110001001100101010111010100110110100000000110000011111112122121211122221112122111121111112211221122212222121222211221112112221121111111111111111111", "positions_angstrom": [[3.415, 3.134, 11.724], [10.27, 1.165, 8.614], [1.206, 0.693, 9.217], [2.556, 7.418, 8.672], [5.814, 7.422, 15.453], [7.906, 9.943, 14.771], [2.048, 0.667, 7.845], [3.734, 3.728, 5.911], [1.311, 9.646, 9.748], [0.396, 8.59, 7.627], [4.088, 7.032, 8.322], [5.14, 9.681, 6.793], [4.251, 5.845, 7.234], [4.961, 8.665, 15.02], [5.346, 7.682, 12.057], [0.855, 2.995, 19.271], [0.596, 7.198, 10.124], [3.014, 6.903, 11.34], [7.866, 5.01, 7.522], [4.957, 4.532, 6.596], [5.914, 10.472, 7.994], [8.178, 10.472, 9.367], [1.022, 4.642, 8.485], [4.654, 8.32, 7.532], [5.882, 2.611, 12.131], [6.193, 9.078, 10.116], [7.579, 8.41, 7.823], [7.849, 2.363, 8.262], [0.445, 1.964, 15.087], [9.134, 9.117, 5.751], [8.981, 0.575, 12.655], [1.551, 3.405, 7.573], [7.498, 4.323, 9.861], [1.189, 8.236, 8.975], [5.466, 10.327, 12.385], [1.665, 6.171, 10.857], [9.844, 8.648, 13.722], [7.139, 3.821, 8.342], [7.685, 8.81, 12.271], [9.204, 5.132, 5.379], [4.724, 3.71, 12.526], [6.347, 9.361, 5.717], [3.873, 10.435, 6.12], [2.026, 5.034, 9.69], [7.652, 5.46, 14.73], [7.524, 7.031, 5.636], [5.053, 5.14, 11.806], [1.755, 1.61, 10.387], [2.306, 0.413, 6.261], [4.845, 6.156, 15.832], [7.704, 5.474, 5.974], [7.001, 9.549, 8.817], [0.225, 5.644, 5.767], [2.143, 3.384, 6.031], [7.676, 8.526, 6.198], [5.615, 3.677, 7.813], [6.231, 4.824, 5.567], [2.024, 1.841, 5.528], [4.905, 6.605, 9.626], [8.901, 2.257, 10.547], [0.423, 7.21, 5.311], [0.58, 5.734, 7.361], [1.295, 9.807, 5.596], [1.266, 4.502, 5.202], [0.193, 8.676, 6.036], [4.604, 6.549, 11.238], [8.983, 3.926, 10.415], [8.801, 1.415, 9.168], [10.171, 4.218, 9.337], [8.602, 9.672, 13.302], [9.471, 2.555, 14.625], [6.172, 9.032, 11.776], [9.335, 6.873, 21.8], [4.625, 1.781, 16.333], [7.585, 9.626, 23.573], [5.838, 8.337, 23.193], [4.212, 8.293, 19.326], [2.339, 4.353, 21.61], [7.473, 8.116, 19.56], [4.089, 1.943, 23.632], [9.311, 7.963, 17.875], [4.18, 0.231, 19.954], [7.43, 2.318, 16.317], [9.341, 3.094, 23.198], [0.586, 0.509, 22.099], [5.843, 4.345, 21.613], [0.591, 1.943, 23.627], [2.081, 5.527, 17.858], [0.455, 0.286, 19.856], [9.52, 5.305, 17.808], [9.336, 8.338, 23.192], [9.322, 9.282, 19.526], [4.082, 9.627, 23.568], [7.586, 7.185, 23.62], [9.066, 2.688, 18.267], [0.42, 0.531, 15.879], [3.949, 5.594, 20.004], [2.226, 8.266, 17.769], [7.587, 5.754, 22.093], [7.508, 1.261, 18.046], [7.739, 5.153, 19.852], [3.905, 2.896, 19.981], [5.835, 9.365, 19.555], [0.461, 7.354, 15.947], [2.417, 9.461, 19.383], [4.084, 7.187, 23.619], [4.087, 4.382, 23.565], [2.474, 4.25, 19.438], [0.498, 1.391, 18.061], [0.582, 9.628, 23.564], [4.085, 5.756, 22.093], [8.961, 3.627, 16.324], [4.098, 3.888, 17.865], [7.591, 1.941, 23.634], [4.087, 0.509, 22.105], [0.588, 4.384, 23.561], [7.689, 6.566, 18.098], [5.841, 9.596, 21.615], [2.338, 6.876, 21.795], [5.841, 3.091, 23.2], [2.34, 1.623, 21.811], [7.652, 0.253, 19.946], [5.836, 6.869, 21.803], [5.864, 5.834, 18.354], [2.334, 9.599, 21.61], [9.339, 4.348, 21.61], [2.34, 3.095, 23.196], [5.84, 1.62, 21.818], [4.293, 1.674, 18.277], [2.397, 0.694, 18.124], [9.338, 1.624, 21.814], [7.588, 0.506, 22.106], [6.252, 2.546, 18.852], [9.276, 5.379, 14.7], [7.072, 4.104, 14.126], [2.336, 8.339, 23.189], [5.886, 0.048, 17.89], [5.549, 4.284, 19.547], [0.586, 5.758, 22.088], [7.591, 4.382, 23.568], [9.331, 9.599, 21.613], [9.621, 4.23, 19.54], [0.681, 6.953, 17.988], [0.587, 7.188, 23.615], [0.599, 5.53, 19.963], [1.32, 3.106, 11.988], [0.612, 8.273, 19.656], [9.292, 4.183, 11.944], [9.283, 0.071, 17.854], [8.025, 2.51, 12.853], [4.322, 3.815, 14.052], [6.968, 6.855, 14.37], [5.614, 0.163, 15.002], [1.116, 5.447, 12.181], [0.248, 6.721, 13.957], [0.523, 2.918, 16.471], [7.432, 5.112, 16.364], [4.33, 1.212, 11.103], [6.75, 7.778, 16.781], [1.442, 2.176, 13.873], [5.304, 3.838, 15.893], [9.627, 9.214, 15.981], [3.922, 6.682, 17.771]]}, "notes_on_the_results": {"known_limit": "Where our DFT code holds a lanthanide's 4f shell in the core, it uses pslibrary's PAW files with an added f projector. That projector was set by agreement with VASP, so a repeat in VASP isn't wholly independent. "}, "run_times": ["melt and quench of 2 cells with the learned potential PET-MAD, 64 runs (163 atoms): 2,611 to 8,496 s each on 4 vCPUs (AMD EPYC, Intel Xeon).", "r²SCAN relaxation in our DFT code, 128 runs (163 atoms): 133 to 1,072 s each on 16 vCPUs (AMD EPYC, Intel Xeon).", "HSE06 single point in our DFT code, 4 runs (163 atoms): 507 to 1,267 s each on 16 vCPUs (AMD EPYC, Intel Xeon)."]}